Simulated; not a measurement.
{"material": "amorphous Ga₂O₃", "defect": "Nb in place of Ga", "method": "These results are calculated by density functional theory, in the hybrid HSE06 unless a key names another functional. The film is modelled by 6 periodic cells, with no surface, which were chosen from 8 for a low energy and a wide gap. First the learned potential PET-MAD-S 1.6 quenched them from the melt at about 50 K/ps, with springs to keep hot anions from pairing. r²SCAN then aged each by keeping whichever of over 100 local disturbances lowered it, and r²SCAN+rVV10 relaxed it to zero stress. Plain r²SCAN then relaxed its atoms once more. Each site is a random Ga atom of a cell. The film only relaxes about the defect, and isn't melted or annealed with it, so an impurity that was there during growth may be bonded otherwise. Our plane-wave PAW DFT code relaxed each charge at fixed volume and spin, first in r²SCAN (500 eV) from distorted starts and from the neighbouring charges' structures, and then in HSE06 (450 eV) from the best of those, at the k-point (¼, ¼, ¼), with Γ too for the band edges. Spin–orbit coupling and zero-point motion are left out. Charged cells have Kumagai and Oba's correction, and vertical levels that of Gake et al., both in our own code, with the film's dielectric constants from perturbation theory in r²SCAN, at Γ in one to three of its cells.", "known_error": "In our tests, mostly on vacancies, H and main-group guests in oxides and nitrides, a site's thermodynamic level in HSE06 moved by 0.05 eV in VASP at the same structures (root mean square), by 0.2 in a cell four times as large, and by 0.2 with 60% more starts, which moved a mean of six sites by 0.1. Most hardly moved, and a few by 1 eV or more. Those starts moved HSE06's vertical levels by 0.4 eV, and formation energies in both HSE06 and r²SCAN by 0.2, apart from two sites in Si₃N₄. Where we compared them, HSE06's gaps of such cells lay from about 1.5 eV under measured ones (SiO₂ and AlN) to about 1 over (Nb₂O₅), so whether a level near an edge is in a real film's gap isn't settled.", "check_against_measurements": "In HSE06, eleven vertical levels in amorphous oxides were 0.9 eV from measured absorption, photoemission and detrapping energies (root mean square), which misses our bar of 0.6, though an absorption also has the attraction that these leave out. The error in a change was 1.2 eV, against 2.1 for predicting none. HSE06's thermodynamic levels in two silicate glasses failed against redox potentials in melts: under 80% of pairs were in order, and changes were worse than predicting none. A melt compensates each charge and these cells don't, and the errors follow the defect's charge, by about 1 eV for each unit.", "definitions": "A level is the Fermi level at which two relaxed charges are equal in energy, whatever barrier lies between them. A vertical level keeps the atoms of its first charge, and has no attraction between electron and hole. Each method's edges are its own highest filled and lowest empty levels of the same cell with nothing added. They can be tail states, and they and the film's own traps can lie on the miscoordinated atoms that a fast quench leaves. U is the level at which a charge gains an electron less that at which it loses one. It is given only at sites where every carrier is on or beside the defect, and the spin on the Nb changes in both steps with no bond between anions made or broken, so its mean needn't be the difference of the mean levels. A carrier counts as spread if under about half of it lies in a sphere of 15 atoms' volume. So small a cell can't hold a shallow, hydrogen-like state. A state with no unpaired electron is spin-restricted. Each method has its own state of each charge, which is the lowest that it found, except that one with a spread carrier has to be 0.7 eV lower to count, and one with a carrier trapped elsewhere 0.5 eV. Charges that weren't tried can be lower, as the film itself can trap further carriers. A bond is any contact within 0.45 Å of the covalent radii's sum that no third atom bridges at over 80°. Formation energies have the Fermi level at the method's own valence edge, and exchange atoms with bcc Nb and α-Ga. They leave out what the glass itself gained, where undoing the defect shows a gain. If the Nb held all the change, its formal valence would be the charge plus 3. An atom's spin or share is that in its Voronoi cell.", "charges_tried": ["+2", "+1", "0", "−1"], "site": "2 of 6", "place_angstrom": [4.14, 4.08, 7.22], "bonds_of_the_Ga_that_was_there_in_r2scan": "O at 1.81, O at 1.82, O at 1.83, O at 1.83 Å", "the_host_cells_atoms_by_number_of_bonds_in_r2scan": {"Ga": {"4": 19, "5": 19, "6": 4}, "O": {"2": 2, "3": 53, "4": 8}}, "structure_before_relaxing_made_from_the_r2scan_host": {"lattice_angstrom": [[10.772, 0.074, 0.26], [0.074, 10.744, 0.221], [0.26, 0.223, 10.659]], "positions_angstrom": {"Ga1": [8.66, 9.15, 8.93], "Ga2": [5.09, 0.14, 0.2], "Ga3": [2.61, 4.61, 4.23], "Ga4": [6.27, 3.37, 10.54], "Ga5": [1.39, 2.46, 10.1], "Ga6": [2.58, 6.67, 6.36], "Ga7": [7.23, 2.0, 4.93], "Ga8": [5.84, 1.56, 8.2], "Ga9": [10.03, 5.46, 1.34], "Ga10": [8.7, 2.37, 1.81], "Ga11": [0.92, 3.1, 2.36], "Ga12": [4.63, 1.23, 5.63], "Ga13": [4.9, 5.85, 9.79], "Ga14": [5.24, 5.26, 2.27], "Ga15": [0.95, 8.96, 5.02], "Ga16": [7.4, 4.46, 7.57], "Ga17": [3.65, 9.39, 5.98], "Ga18": [5.76, 6.94, 7.0], "Ga19": [5.61, 9.08, 8.8], "Ga20": [10.11, 10.98, 7.26], "Ga21": [9.74, 5.95, 9.29], "Ga22": [10.93, 10.79, 10.36], "Ga23": [0.41, 8.39, 1.91], "Ga24": [4.31, 2.28, 2.69], "Ga25": [1.49, 1.57, 4.85], "Ga26": [3.27, 7.55, 3.47], "Ga27": [2.95, 7.79, 0.25], "Ga28": [2.09, 5.26, 9.38], "Ga29": [6.81, 7.63, 3.38], "Ga30": [5.12, 10.07, 3.13], "Ga31": [7.16, 9.95, 5.97], "Ga32": [2.99, 10.2, 9.19], "Ga33": [10.86, 6.23, 4.3], "Ga34": [8.72, 1.88, 9.46], "Ga35": [8.7, 7.21, 5.88], "Ga36": [10.79, 3.38, 7.6], "Ga37": [7.86, 4.56, 4.27], "Ga38": [0.92, 8.17, 8.23], "Ga39": [8.25, 9.91, 1.34], "Ga40": [9.87, 0.3, 3.76], "Ga41": [7.17, 7.0, 0.48], "O42": [4.91, 7.31, 8.68], "O43": [9.12, 5.75, 4.71], "O44": [6.49, 4.9, 9.56], "O45": [9.9, 7.72, 8.8], "O46": [0.0, 9.32, 3.41], "O47": [5.4, 2.18, 4.23], "O48": [10.19, 9.26, 0.9], "O49": [7.25, 8.33, 9.73], "O50": [1.88, 8.6, 6.65], "O51": [7.67, 6.41, 7.15], "O52": [7.63, 8.35, 4.84], "O53": [10.49, 6.78, 2.52], "O54": [9.76, 1.83, 7.86], "O55": [1.87, 6.68, 4.57], "O56": [4.22, 7.48, 5.95], "O57": [7.63, 2.39, 0.34], "O58": [6.4, 0.94, 6.41], "O59": [3.78, 5.7, 3.22], "O60": [2.92, 0.62, 5.48], "O61": [0.81, 2.96, 5.79], "O62": [2.79, 2.83, 3.59], "O63": [4.08, 10.0, 7.77], "O64": [4.41, 2.29, 7.21], "O65": [3.24, 6.23, 10.67], "O66": [2.99, 4.82, 6.01], "O67": [8.68, 9.83, 7.24], "O68": [0.93, 4.59, 3.46], "O69": [6.25, 10.74, 9.34], "O70": [5.49, 6.38, 0.83], "O71": [2.75, 9.14, 4.31], "O72": [7.65, 3.6, 5.84], "O73": [6.44, 10.37, 1.71], "O74": [6.34, 8.75, 7.12], "O75": [7.81, 8.09, 1.88], "O76": [0.24, 10.02, 8.37], "O77": [5.3, 10.18, 4.97], "O78": [8.8, 10.69, 10.13], "O79": [8.27, 0.46, 4.75], "O80": [1.9, 0.68, 9.81], "O81": [10.39, 1.86, 10.51], "O82": [0.31, 10.75, 5.48], "O83": [5.05, 8.21, 3.03], "O84": [5.1, 2.04, 10.06], "O85": [1.62, 6.39, 7.92], "O86": [5.66, 5.04, 6.9], "O87": [9.98, 3.72, 1.88], "O88": [4.32, 9.54, 10.5], "O89": [10.46, 7.62, 5.7], "O90": [0.43, 1.56, 3.26], "O91": [6.69, 5.75, 3.37], "O92": [9.4, 4.57, 8.15], "O93": [3.77, 4.57, 8.93], "O94": [4.09, 0.6, 1.95], "O95": [7.28, 2.7, 8.48], "O96": [0.46, 5.71, 10.17], "O97": [2.0, 8.68, 9.66], "O98": [8.96, 0.56, 2.13], "O99": [8.76, 5.98, 10.94], "O100": [7.85, 2.97, 3.35], "O101": [5.19, 3.55, 1.62], "O102": [2.24, 8.05, 1.91], "O103": [1.3, 3.58, 8.66], "O104": [1.89, 3.05, 0.83], "Nb105": [4.14, 4.08, 7.22]}}, "gap_in_hse06_ev": 3.72, "gap_in_r2scan_ev": 2.51, "levels": [{"charges": "+2/+1", "above_valence_edge_in_hse06_ev": 3.73, "below_conduction_edge_in_hse06_ev": -0.01, "notes_on_hse06": ["Here it lies above the conduction edge, so charge +1 is at best metastable."]}, {"charges": "+1/0", "above_valence_edge_in_hse06_ev": 3.3, "below_conduction_edge_in_hse06_ev": 0.41, "notes_on_hse06": ["Here a carrier lies mainly on the film's atoms beyond the defect's first neighbours at charge 0, in a trap that the film has anyway or that the defect made."]}, {"charges": "0/−1", "above_valence_edge_in_hse06_ev": 4.04, "below_conduction_edge_in_hse06_ev": -0.32, "above_valence_edge_in_r2scan_ev": 3.26, "notes_on_hse06": ["Here it lies above the conduction edge, so charge −1 is at best metastable.", "Here a carrier lies mainly on the film's atoms beyond the defect's first neighbours at charge 0 and −1, in a trap that the film has anyway or that the defect made."]}, {"charges": "+2/0", "above_valence_edge_in_hse06_ev": 3.52, "below_conduction_edge_in_hse06_ev": 0.2, "above_valence_edge_in_r2scan_ev": 2.6, "notes_on_hse06": ["Here a carrier lies mainly on the film's atoms beyond the defect's first neighbours at charge 0, in a trap that the film has anyway or that the defect made."]}], "vertical_levels": [{"from_charge": "+1", "to_charge": "+2", "above_valence_edge_in_hse06_ev": 2.46, "below_conduction_edge_in_hse06_ev": 1.25}], "states_in_hse06": [{"charge": "+2", "unpaired_electrons": 0, "lowest_of_the_charges_tried_at_fermi_levels": "below 3.52 eV", "formation_energy_in_r2scan_ev": -5.38, "correction_included_in_hse06_ev": 0.93, "bonds_of_the_added_Nb": "O at 1.81, O at 1.85, O at 1.87, O at 1.88, O at 2.45 Å", "unpaired_electrons_tried_in_either_method": [0], "starts": {"HSE06": 2, "r²SCAN": 6}, "largest_force_ev_per_angstrom": 0.023, "relaxed_positions_of_atoms_that_moved_over_0.15_angstrom": {"Ga1": [8.83, 9.19, 8.96], "Ga5": [1.47, 2.46, 9.96], "Ga13": [5.03, 5.93, 9.87], "Ga28": [2.16, 5.31, 9.66], "O51": [7.47, 6.23, 6.97], "O65": [3.36, 6.33, 10.73], "O66": [2.84, 4.76, 5.98], "O72": [7.44, 3.63, 5.88], "O76": [0.08, 9.93, 8.41], "O85": [1.8, 6.36, 8.05], "O86": [5.26, 4.92, 7.03], "O93": [3.81, 4.52, 9.18], "O103": [1.59, 3.53, 8.42], "O104": [1.82, 3.23, 0.66], "Nb105": [3.77, 3.96, 7.4]}}, {"charge": "+1", "unpaired_electrons": 1, "carriers": "on or beside the defect", "correction_included_in_hse06_ev": 0.3, "bonds_of_the_added_Nb": "O at 1.89, O at 1.90, O at 1.94, O at 1.95, O at 2.64 Å", "atoms_with_most_spin": [{"atom": "Nb105", "spin": 0.76}], "other_minima": [{"uncorrected_energy_over_this_in_hse06_ev": 0.43, "unpaired_electrons": 1, "carriers": "some trapped elsewhere in the film"}], "unpaired_electrons_tried_in_either_method": [1], "starts": {"HSE06": 3, "r²SCAN": 9}, "largest_force_ev_per_angstrom": 0.028, "relaxed_positions_of_atoms_that_moved_over_0.15_angstrom": {"Ga28": [2.14, 5.3, 9.52], "O51": [7.56, 6.29, 7.03], "O64": [4.37, 2.12, 7.33], "O76": [0.08, 9.93, 8.39], "O86": [5.47, 4.94, 7.02], "O93": [3.81, 4.52, 9.15], "O103": [1.5, 3.55, 8.52], "Nb105": [3.81, 3.97, 7.33]}}, {"charge": "0", "unpaired_electrons": 0, "carriers": "some trapped elsewhere in the film", "lowest_of_the_charges_tried_at_fermi_levels": "above 3.52 eV", "formation_energy_in_r2scan_ev": -0.19, "bonds_of_the_added_Nb": "O at 1.87, O at 1.88, O at 1.91, O at 1.92, O at 2.00 Å", "trapped_pairs": [{"what": "a pair of electrons", "mainly_on": [{"atom": "Ga36", "share": 0.53, "from_the_added_atom_angstrom": 3.3, "bonds": "O at 2.03, O at 2.19 Å"}]}], "other_minima": [{"uncorrected_energy_over_this_in_hse06_ev": 0.8, "unpaired_electrons": 2, "carriers": "some away from the defect"}, {"uncorrected_energy_over_this_in_hse06_ev": 0.82, "unpaired_electrons": 0, "carriers": "on or beside the defect"}, {"uncorrected_energy_over_this_in_hse06_ev": 0.91, "unpaired_electrons": 0, "carriers": "some spread over the cell"}], "unpaired_electrons_tried_in_either_method": [0, 2], "starts": {"HSE06": 6, "r²SCAN": 14}, "largest_force_ev_per_angstrom": 0.045, "relaxed_positions_of_atoms_that_moved_over_0.15_angstrom": {"Ga4": [6.18, 3.32, 10.73], "Ga12": [4.74, 1.06, 5.67], "Ga13": [4.81, 5.66, 9.32], "Ga14": [5.12, 5.32, 1.81], "Ga16": [7.34, 4.56, 7.4], "Ga21": [9.6, 6.01, 9.38], "Ga22": [10.78, 10.83, 10.3], "Ga23": [0.62, 8.41, 1.85], "Ga25": [1.66, 1.41, 4.74], "Ga27": [3.36, 7.63, 0.21], "Ga28": [2.0, 5.26, 9.51], "Ga34": [8.86, 2.68, 9.22], "Ga35": [8.72, 7.21, 5.63], "Ga36": [10.43, 3.64, 6.71], "Ga37": [7.71, 4.62, 4.04], "Ga41": [6.96, 7.1, 0.45], "O42": [4.77, 7.45, 8.79], "O43": [9.03, 5.82, 4.35], "O44": [6.09, 5.12, 10.52], "O48": [10.33, 9.33, 0.95], "O49": [7.21, 8.21, 9.55], "O51": [7.65, 6.41, 6.83], "O53": [10.73, 6.75, 2.47], "O54": [9.62, 2.0, 7.58], "O55": [1.97, 6.48, 4.58], "O57": [7.66, 2.55, 0.25], "O59": [3.8, 5.67, 3.07], "O60": [3.07, 0.43, 5.32], "O61": [1.53, 2.46, 6.28], "O64": [4.27, 2.13, 7.28], "O65": [3.32, 6.05, 10.56], "O66": [3.12, 4.69, 5.99], "O68": [0.9, 4.44, 3.61], "O70": [5.18, 7.02, 0.98], "O71": [2.7, 8.98, 4.35], "O72": [7.41, 3.77, 5.69], "O77": [5.46, 10.18, 5.01], "O78": [8.86, 10.48, 10.14], "O81": [10.3, 1.97, 10.31], "O83": [5.07, 8.27, 3.24], "O86": [5.65, 5.27, 7.65], "O89": [10.5, 7.52, 5.57], "O91": [6.61, 5.76, 3.06], "O92": [9.01, 4.52, 8.51], "O93": [3.56, 4.32, 8.81], "O95": [7.08, 2.97, 8.5], "O96": [0.33, 5.6, 10.18], "O97": [2.12, 8.54, 9.71], "O99": [8.66, 6.14, 11.02], "O101": [5.15, 3.45, 1.78], "O102": [2.42, 8.0, 1.81], "Nb105": [2.88, 3.37, 7.3]}}, {"charge": "−1", "unpaired_electrons": 1, "carriers": "some trapped elsewhere in the film", "formation_energy_in_r2scan_ev": 3.07, "correction_included_in_hse06_ev": -0.1, "bonds_of_the_added_Nb": "O at 1.89, O at 1.98, O at 2.00, O at 2.01, O at 2.05 Å", "atoms_with_most_spin": [{"atom": "Nb105", "spin": 0.75}], "trapped_pairs": [{"what": "a pair of electrons", "mainly_on": [{"atom": "Ga36", "share": 0.52, "from_the_added_atom_angstrom": 3.2, "bonds": "O at 2.00, O at 2.06 Å"}, {"atom": "O61", "share": 0.1, "from_the_added_atom_angstrom": 2.0, "bonds": "Ga at 1.82, Ga at 2.00, Nb at 2.05 Å"}]}], "unpaired_electrons_tried_in_either_method": [1, 3], "starts": {"HSE06": 2, "r²SCAN": 16}, "largest_force_ev_per_angstrom": 0.014, "relaxed_positions_of_atoms_that_moved_over_0.15_angstrom": {"Ga3": [2.67, 4.66, 4.1], "Ga4": [6.2, 3.35, 10.74], "Ga12": [4.7, 1.12, 5.74], "Ga13": [4.8, 5.63, 9.33], "Ga14": [5.1, 5.35, 1.8], "Ga16": [7.35, 4.57, 7.4], "Ga22": [10.78, 10.84, 10.3], "Ga23": [0.63, 8.41, 1.85], "Ga25": [1.63, 1.41, 4.74], "Ga27": [3.38, 7.65, 0.19], "Ga28": [2.05, 5.23, 9.53], "Ga34": [8.87, 2.7, 9.21], "Ga35": [8.7, 7.23, 5.62], "Ga36": [10.48, 3.63, 6.66], "Ga37": [7.69, 4.63, 4.05], "Ga41": [6.97, 7.08, 0.45], "O42": [4.79, 7.45, 8.82], "O43": [9.0, 5.85, 4.33], "O44": [6.12, 5.16, 10.53], "O48": [10.34, 9.33, 0.95], "O49": [7.23, 8.22, 9.56], "O51": [7.64, 6.42, 6.82], "O53": [10.74, 6.76, 2.48], "O54": [9.6, 2.01, 7.57], "O55": [1.95, 6.53, 4.56], "O57": [7.68, 2.57, 0.26], "O59": [3.78, 5.7, 3.05], "O60": [3.05, 0.46, 5.33], "O61": [1.39, 2.49, 6.19], "O64": [4.3, 2.12, 7.31], "O65": [3.34, 6.08, 10.61], "O66": [3.14, 4.75, 5.93], "O68": [0.89, 4.45, 3.6], "O70": [5.2, 7.05, 1.0], "O72": [7.38, 3.79, 5.69], "O78": [8.86, 10.48, 10.15], "O81": [10.3, 1.97, 10.3], "O83": [5.07, 8.3, 3.25], "O86": [5.65, 5.28, 7.66], "O91": [6.59, 5.77, 3.07], "O92": [8.98, 4.55, 8.55], "O93": [3.6, 4.25, 8.94], "O95": [7.07, 2.99, 8.52], "O97": [2.13, 8.56, 9.7], "O99": [8.69, 6.15, 11.03], "O101": [5.16, 3.47, 1.8], "O102": [2.43, 8.03, 1.79], "O104": [1.74, 3.09, 0.8], "Nb105": [2.83, 3.45, 7.27]}}]}